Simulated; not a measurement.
{"formula": "K2Li2ZrS4", "space_group": "C2/m", "property": "spin–orbit splittings at the band edges", "method": {"name": "r²SCAN with spin–orbit coupling", "program": "dft", "known_error": "In our tests on 11 semiconductors with no atom heavier than tellurium, r²SCAN's split-off energies were typically 5% under the measured ones (in Carrier and Wei, arXiv:cond-mat/0403409), while its gaps are usually too narrow, and its spin splittings have had only one test against measurement (Sakano et al., arXiv:1205.3005)."}, "notes": ["The bands, and so the gap, were made self-consistent with spin–orbit coupling, with no atom moved.", "The crystal has an inversion, which with time reversal keeps every level twofold, so no band's spins are split.", "The remaining notes are on the crystal's structure and ground state.", "The gap in r²SCAN is typically 20 to 30% too narrow, by our tests."], "values": {"r²SCAN_gap_without_the_coupling_eV": 1.65, "r²SCAN_gap_with_the_coupling_eV": 1.64, "valence_top_at": "Γ", "conduction_bottom_at": "Γ", "valence_spin_splitting_meV": 0, "valence_spin_splitting_coefficient_α_eV_Å": 0, "conduction_spin_splitting_meV": 0, "conduction_spin_splitting_coefficient_α_eV_Å": 0}, "structure": {"cell": {"a": 14.379, "b": 3.89, "c": 7.399, "beta": 110.09}, "sites": [["K", "4i", 0.1377, 0, 0.5602], ["Li", "4i", 0.3192, 0, 0.0155], ["Zr", "2a", 0, 0, 0], ["S", "4i", 0.1901, 0, 0.1685], ["S", "4i", 0.4852, 0, 0.2269]], "relaxed_in": "r²SCAN", "starting_structure": "a calculated one from the Alexandria database"}, "ground_state": {"method": "r²SCAN", "program": "dft", "energy_above_hull_meV_per_atom": 0, "magnetic_order": "none"}, "notes_on_the_results": {"notes": ["Without the coupling, neither edge is a threefold level that lies clear of the other bands, so no split-off energy is given."]}, "run_times": {"this_property": ["r²SCAN+SOC single point with band energies (9 atoms, 60 k-points, with a search for the band edges over many further k-points): 7 s on 16 vCPUs (AMD EPYC)."]}}